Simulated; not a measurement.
{"formula": "La2NiGaO6", "space_group": "P2_1/c", "property": "electric field gradients and quadrupole couplings", "method": {"name": "r²SCAN+U (U = 2.4 eV on Ni)", "program": "our DFT code", "known_error": "In our tests on 74 crystals, none a known magnet or with a U, 83 quadrupole couplings lay typically 10% from the measured ones, but small ones can be far off, and in four salts with nearly degenerate d orbitals Fe's Mössbauer splittings were mostly 1.6 to 3 times too large."}, "notes": ["The gradients are for atoms at rest. Vzz is the tensor's principal value of largest size. A coupling is the size of eQVzz/h, for the isotope's tabulated quadrupole moment Q (Stone, IAEA, INDC(NDS)-0833, 2021). A site's number counts its element's sites in the structure's order.", "The gradient at Ni is less sure than the known error says. In our repeats of gradients over 0.3 × 10²¹ V/m² that passed our other checks, our DFT code's and VASP's sizes differed by over a quarter at 17 of 48 sites of Ni and 12 of 44 of Ir, against 4% of all others.", "The gradients are those of the magnetic state, whose order, uneven filling of the orbitals or slight distortion can give a site a gradient or an asymmetry that the structure's symmetry forbids. Where it makes a site's atoms differ, the largest is given. An NQR line leaves out the hyperfine field of that order, which would split it.", "The remaining notes are on the crystal's structure and ground state.", "In our tests on oxides, the gap in r²SCAN with a U missed measured ones by 0.5 eV on average, and was about as often too wide as too narrow.", "r²SCAN+U can choose the wrong magnetic order, or give one to a crystal that really has none."], "caution": "The crystal's structure or ground state is in some doubt; see the notes after the results.", "structure": {"cell": {"a": 5.463, "b": 5.41, "c": 9.51, "beta": 123.74}, "sites": [["La", "4e", 0.2416, 0.0173, 0.7476], ["Ni", "2a", 0, 0, 0], ["Ga", "2d", 0.5, 0, 0.5], ["O", "4e", 0.1869, 0.2346, 0.4629], ["O", "4e", 0.225, 0.7259, 0.4619], ["O", "4e", 0.3274, 0.0046, 0.2606]], "relaxed_in": "r²SCAN+U (U = 2.4 eV on Ni)", "starting_structure": "a calculated one from the Alexandria database"}, "values": {"sites": {"La": {"Vzz_1e21_V_per_m2": -9.62, "asymmetry": 0.27, "isotope": "139La", "quadrupole_coupling_size_MHz": 47.9, "highest_NQR_line_MHz": 10.2}, "Ni": {"Vzz_1e21_V_per_m2": -3.89, "asymmetry": 0.03, "isotope": "61Ni", "quadrupole_coupling_size_MHz": 15.2, "highest_NQR_line_MHz": 7.62}, "Ga": {"Vzz_1e21_V_per_m2": -5.92, "asymmetry": 0.13, "Vzz_axis": "towards a neighbouring O", "isotope": "69Ga", "quadrupole_coupling_size_MHz": 24.5, "highest_NQR_line_MHz": 12.3}, "O1": {"Vzz_1e21_V_per_m2": 9.56, "asymmetry": 0.04, "isotope": "17O", "quadrupole_coupling_size_MHz": 5.92, "highest_NQR_line_MHz": 1.78}, "O2": {"Vzz_1e21_V_per_m2": 9.63, "asymmetry": 0.11, "isotope": "17O", "quadrupole_coupling_size_MHz": 5.96, "highest_NQR_line_MHz": 1.78}, "O3": {"Vzz_1e21_V_per_m2": 6.35, "asymmetry": 0.16, "isotope": "17O", "quadrupole_coupling_size_MHz": 3.93, "highest_NQR_line_MHz": 1.17}}}, "ground_state": {"method": "r²SCAN+U", "program": "our DFT code", "energy_above_hull_meV_per_atom": 27, "magnetic_order": "ferromagnetic"}, "notes_on_the_results": {"notes": ["Among the atoms of Ga, Vzz lies along 2 different directions.", "By Löwdin's projections, Ga's p orbital along the axis of Vzz holds 0.48 electrons, and the two across it 0.47 each on average. These counts move charge from anions to cations, so they compare only between sites with like neighbours, and to about 0.03 electron. In our tests an imbalance of under 0.2 electron followed the gradient poorly.", "The remaining notes are on the crystal's structure and ground state.", "The gap depends on the magnetic order: on the k-points of the final runs in r²SCAN+U, an order with opposed spins at +10.4 meV per Ni has a gap about 0.4 eV wider than the given order's.", "The electrons with a U may settle in several states, and this is the lowest that a search found in this cell."]}, "run_times": {"this_property": ["Our DFT code, r²SCAN+U single point with electric field gradients (20 atoms, 192 k-points, spin-polarised): 53 s on 16 vCPUs (AMD EPYC).", "Our DFT code, r²SCAN+U single point (20 atoms, 192 k-points, spin-polarised): 48 s on 16 vCPUs (AMD EPYC).", "Together these used 27 vCPU-minutes."]}}